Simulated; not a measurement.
{"material": "amorphous SiO₂/largely crystalline HfO₂ with an oxide layer of 50% Mg and 50% Rb", "family": "dipole layers between amorphous silica and largely crystalline hafnia", "design": {"dopant": "Rb", "codopant": "Mg", "share": 50}, "added_cations_1e14_per_cm2": {"Mg": 3.63, "Rb": 3.63}, "method": "Learned potentials made this structure. NEP89 quenched the two films, and PET-MAD relaxed them, and then, with every mass set to 25 u, melted the middle of the stack at 5000 K, held it at 3200 K for 4.5 ps, cooled it to 1400 K in 9 ps and then to 100 K, and relaxed it. r²SCAN at 500 eV (PAW, Γ point, dipole correction) then relaxed it for up to 12 steps, towards 0.12 eV/Å. Atoms tagged 0 stayed where the potentials put them, and those tagged 2 moved as one body. The undoped stacks' and crystalline oxides' values were calculated beforehand in the DFT code, with the same PAW files. A threshold shift is the vacuum step of a blank, which is the same stack with a layer of HfO₂, less this stack's.", "check_against_measurements": "This method missed its check: for six elements, differences between mean shifts were 0.32 V off, where 0.25 was allowed and predicting no change gives 0.44. That supports a large change's direction, and not its size. The other quantities are unchecked. No measured shift was compared for Rb.", "limits": "There is no silicon channel, gate metal or fixed charge, and the layer was put at the interface by hand. The potentials have no explicit long-range electrostatics. PET-MAD's energies favour large dipoles more than r²SCAN's do, so it probably exaggerates differences between layers. The slab's free faces can set its gap. The melt's height is fixed by an assumed volume for each oxide, which the added thickness mostly repeats.", "note": "This is one small glass. Its step scatters from glass to glass by 0.6 to 1.2 V, depending on the layer, so only the mean of many is a prediction. A state's shares are as the DFT code divides it among the atoms, and another division would give other shares.", "zero_of_the_shifts": "The blank only adds HfO₂ to HfO₂, which should shift nothing, yet its vacuum step lies 0.26 ± 0.05 V from that of the stack with no layer, for an unknown cause. So the zero of these shifts is unsure by about that much, and those from the blank were mostly more negative than the measured ones.", "threshold_shift_of_all_cells_V": {"mean": -1.329, "standard_error": 0.092, "cells": 126, "mean_from_the_stack_with_no_layer": -1.071}, "r2SCAN": {"vacuum_step_hafnia_less_silica_eV": 0.286, "slab_gap_eV": 3.961, "highest_filled_state_shares": {"Si": 0.0, "O": 0.96, "Hf": 0.04, "Rb": 0.0, "Mg": 0.0}, "lowest_empty_state_shares": {"Si": 0.23, "O": 0.69, "Hf": 0.01, "Rb": 0.06, "Mg": 0.01}, "threshold_shift_V": -1.247, "largest_force_left_eV_per_angstrom": 0.063, "dopants": {"Mg": {"effective_coordination_number": 4.59, "oxygen_bond_angstrom": 2.037, "share_of_its_oxygens_on_Si": 0.33, "share_of_its_oxygens_on_Hf": 0.78}, "Rb": {"effective_coordination_number": 6.2, "oxygen_bond_angstrom": 2.989, "share_of_its_oxygens_on_Si": 0.71, "share_of_its_oxygens_on_Hf": 0.46}}, "Si_O_Si_bridges": 43, "oxygens_on_one_Si": 10, "O_O_bonds": 0}, "structure_from_the_learned_potentials": {"cell_angstrom": [10.5, 10.5, 29.0], "elements": "Si O Si O O Si Si O Si O O O O Si O Si O O O O Si O Si O O Si Si Si O O O O Si O O Si O O O Si O O O Si O Si O O O O O O O Si Si O O O O O O O Si Si Si O Si O O Si O O Hf Hf Hf Hf Hf O O O Hf Hf O Hf Hf O O O O O O Hf O O O O O O Hf Hf O Hf O O O O O O Hf O O O Hf O Hf O Hf Hf O O O O O Hf O Hf O O O O O Hf Hf O Hf Hf O O O O O O O O Rb Mg Mg O O Rb Mg O Mg O O Rb Rb O", "tags": "11110010100100000000010111100001010100101010001010110011000111111111001122212222211122112112121211111212111212122212112122121212122112212111212211111111111111", "positions_angstrom": [[7.159, 4.757, 9.177], [3.987, 0.933, 13.973], [2.599, 2.106, 10.495], [9.326, 2.448, 11.507], [0.617, 8.298, 5.848], [5.634, 7.336, 8.528], [5.641, 4.084, 11.633], [6.863, 6.361, 8.978], [7.174, 2.542, 16.245], [8.092, 10.269, 7.924], [0.619, 5.64, 5.983], [4.932, 8.14, 9.784], [3.835, 1.949, 5.357], [0.667, 4.243, 6.813], [4.625, 6.351, 7.702], [8.202, 0.136, 6.329], [4.425, 3.103, 7.599], [7.179, 9.641, 5.517], [0.771, 4.534, 8.412], [8.822, 2.155, 8.558], [4.677, 1.736, 8.437], [5.932, 4.11, 10.002], [8.435, 2.931, 7.191], [2.472, 9.439, 9.857], [7.217, 4.11, 12.232], [3.165, 5.965, 11.397], [3.14, 0.156, 12.876], [1.352, 7.004, 6.443], [7.817, 1.752, 6.206], [5.42, 7.312, 5.356], [9.778, 3.491, 6.491], [0.013, 10.496, 10.437], [3.579, 0.453, 6.0], [4.851, 2.932, 12.327], [2.006, 3.444, 6.381], [3.711, 8.777, 10.703], [9.753, 10.49, 5.849], [1.272, 7.04, 8.077], [3.187, 7.57, 11.618], [5.799, 8.831, 5.922], [4.169, 9.864, 11.828], [2.869, 7.014, 5.895], [2.369, 1.249, 11.911], [7.788, 0.97, 8.972], [6.238, 1.427, 8.761], [0.658, 9.84, 6.345], [8.512, 4.622, 10.072], [2.009, 0.063, 5.791], [0.353, 6.295, 10.432], [0.725, 9.852, 7.954], [8.011, 0.488, 10.486], [9.328, 0.038, 12.729], [3.978, 0.544, 7.578], [3.627, 3.347, 6.203], [0.378, 6.11, 12.083], [1.672, 1.478, 9.296], [5.976, 8.555, 7.515], [4.214, 4.76, 5.604], [7.401, 4.099, 7.714], [1.925, 5.589, 12.442], [10.434, 7.434, 12.825], [4.076, 1.792, 9.913], [8.727, 3.976, 11.571], [1.321, 5.855, 9.201], [9.396, 0.803, 11.364], [4.636, 5.421, 11.864], [1.253, 10.421, 9.376], [9.809, 4.882, 12.377], [4.566, 9.791, 5.439], [4.319, 6.324, 6.099], [2.318, 3.56, 10.998], [2.818, 5.795, 9.81], [6.929, 4.345, 22.112], [9.516, 2.591, 23.211], [4.266, 9.594, 23.204], [0.224, 2.425, 19.468], [9.519, 9.591, 23.208], [8.37, 0.845, 23.636], [5.52, 6.092, 21.628], [2.798, 6.094, 21.823], [1.682, 4.344, 22.115], [5.211, 6.171, 19.431], [4.087, 4.232, 19.862], [5.356, 2.505, 19.43], [9.516, 6.09, 23.21], [5.56, 4.347, 23.587], [6.612, 4.368, 19.9], [1.259, 4.33, 19.982], [0.31, 7.846, 23.577], [7.914, 1.15, 15.878], [4.054, 2.912, 17.605], [1.683, 7.845, 22.107], [7.115, 9.585, 18.045], [8.368, 4.344, 23.639], [1.534, 7.768, 19.984], [0.309, 4.34, 23.585], [2.008, 9.756, 13.626], [6.601, 6.133, 17.909], [7.931, 7.663, 18.246], [1.979, 9.62, 15.815], [9.574, 8.099, 19.374], [6.932, 7.839, 22.109], [10.483, 9.897, 15.491], [2.796, 2.596, 21.827], [1.478, 0.805, 20.016], [1.434, 5.958, 17.961], [9.16, 3.482, 19.26], [0.271, 2.586, 21.629], [0.495, 9.535, 19.486], [8.05, 6.09, 21.817], [6.747, 7.783, 20.003], [5.517, 2.602, 21.627], [6.933, 0.844, 22.109], [2.795, 9.595, 21.816], [5.659, 9.696, 19.482], [5.559, 0.846, 23.576], [2.74, 4.326, 18.396], [3.975, 2.26, 15.608], [8.37, 7.837, 23.636], [6.666, 0.954, 20.076], [8.045, 2.596, 21.822], [3.119, 7.848, 23.634], [4.336, 0.722, 19.173], [4.266, 2.596, 23.213], [8.682, 8.283, 16.523], [1.68, 0.844, 22.109], [8.139, 3.847, 16.27], [3.119, 0.843, 23.635], [3.051, 0.663, 16.394], [0.268, 9.595, 21.623], [5.56, 7.845, 23.58], [7.813, 4.413, 18.222], [8.926, 10.229, 16.802], [3.119, 4.348, 23.644], [4.268, 6.095, 23.213], [0.235, 6.214, 19.481], [5.518, 9.59, 21.62], [1.713, 9.486, 17.914], [4.391, 8.098, 19.123], [3.952, 5.862, 17.888], [0.275, 6.09, 21.63], [9.841, 0.477, 18.469], [0.31, 0.839, 23.583], [8.042, 9.592, 21.827], [6.595, 0.889, 13.158], [0.037, 9.279, 13.519], [2.805, 7.576, 17.963], [5.898, 2.705, 15.287], [9.169, 5.925, 18.225], [4.609, 6.05, 15.17], [2.647, 0.971, 18.264], [1.475, 2.667, 17.991], [2.965, 3.305, 12.848], [6.696, 2.602, 17.842], [2.913, 3.595, 14.748], [10.422, 5.651, 15.563], [8.812, 8.156, 10.121], [2.772, 7.914, 15.99]]}, "structure_after_r2SCAN": {"cell_angstrom": [10.5, 10.5, 29.0], "elements": "Si O Si O O Si Si O Si O O O O Si O Si O O O O Si O Si O O Si Si Si O O O O Si O O Si O O O Si O O O Si O Si O O O O O O O Si Si O O O O O O O Si Si Si O Si O O Si O O Hf Hf Hf Hf Hf O O O Hf Hf O Hf Hf O O O O O O Hf O O O O O O Hf Hf O Hf O O O O O O Hf O O O Hf O Hf O Hf Hf O O O O O Hf O Hf O O O O O Hf Hf O Hf Hf O O O O O O O O Rb Mg Mg O O Rb Mg O Mg O O Rb Rb O", "tags": "11110010100100000000010111100001010100101010001010110011000111111111001122212222211122112112121211111212111212122212112122121212122112212111212211111111111111", "positions_angstrom": [[7.171, 4.757, 9.18], [3.895, 0.876, 13.818], [2.631, 2.012, 10.595], [9.32, 2.433, 11.5], [0.617, 8.298, 5.848], [5.634, 7.336, 8.528], [5.712, 4.004, 11.637], [6.863, 6.361, 8.978], [7.358, 1.734, 16.265], [8.092, 10.269, 7.924], [0.619, 5.64, 5.983], [4.939, 8.118, 9.768], [3.835, 1.949, 5.357], [0.667, 4.243, 6.813], [4.625, 6.351, 7.702], [8.202, 0.136, 6.329], [4.425, 3.103, 7.599], [7.179, 9.641, 5.517], [0.771, 4.534, 8.412], [8.822, 2.155, 8.558], [4.677, 1.736, 8.437], [5.962, 4.077, 9.999], [8.435, 2.931, 7.191], [2.444, 9.369, 9.851], [7.266, 4.202, 12.222], [3.109, 5.696, 11.418], [3.086, -0.086, 12.841], [1.352, 7.004, 6.443], [7.817, 1.752, 6.206], [5.42, 7.312, 5.356], [9.778, 3.491, 6.491], [-0.028, 10.47, 10.395], [3.579, 0.453, 6.0], [5.138, 2.733, 12.331], [2.006, 3.444, 6.381], [3.66, 8.622, 10.675], [9.753, 10.49, 5.849], [1.272, 7.04, 8.077], [3.155, 7.342, 11.465], [5.799, 8.831, 5.922], [4.158, 9.639, 11.844], [2.869, 7.014, 5.895], [2.302, 0.948, 11.83], [7.788, 0.97, 8.972], [6.238, 1.427, 8.761], [0.658, 9.84, 6.345], [8.538, 4.605, 10.043], [2.009, 0.063, 5.791], [0.353, 6.307, 10.417], [0.725, 9.852, 7.954], [8.002, 0.484, 10.491], [9.385, 0.002, 12.724], [3.978, 0.544, 7.578], [3.627, 3.347, 6.203], [0.361, 6.109, 12.072], [1.679, 1.478, 9.356], [5.976, 8.555, 7.515], [4.214, 4.76, 5.604], [7.401, 4.099, 7.714], [1.848, 5.55, 12.473], [10.358, 7.438, 12.754], [4.082, 1.766, 9.918], [8.746, 3.973, 11.553], [1.312, 5.846, 9.198], [9.402, 0.787, 11.364], [4.612, 5.241, 11.905], [1.252, 10.406, 9.391], [9.818, 4.868, 12.356], [4.566, 9.791, 5.439], [4.319, 6.324, 6.099], [2.538, 3.399, 11.348], [2.766, 5.52, 9.813], [7.204, 3.532, 22.13], [9.792, 1.779, 23.229], [4.541, 8.781, 23.222], [0.516, 1.615, 19.481], [9.794, 8.778, 23.226], [8.645, 0.032, 23.654], [5.795, 5.28, 21.646], [3.073, 5.281, 21.842], [1.958, 3.532, 22.133], [5.487, 5.368, 19.445], [4.346, 3.49, 19.906], [5.631, 1.691, 19.483], [9.791, 5.277, 23.228], [5.835, 3.534, 23.605], [6.894, 3.551, 19.899], [1.511, 3.533, 19.988], [0.585, 7.034, 23.595], [8.044, 0.324, 15.875], [4.322, 2.112, 17.734], [1.958, 7.032, 22.125], [7.363, 8.768, 18.062], [8.643, 3.532, 23.657], [1.814, 6.988, 19.988], [0.584, 3.527, 23.603], [2.074, 9.456, 13.648], [6.874, 5.331, 17.906], [8.222, 6.841, 18.28], [2.124, 8.917, 15.827], [9.846, 7.294, 19.421], [7.207, 7.026, 22.127], [10.636, 9.338, 15.558], [3.07, 1.784, 21.845], [1.762, -0.007, 20.026], [1.693, 5.191, 17.983], [9.412, 2.571, 19.187], [0.546, 1.774, 21.647], [0.759, 8.74, 19.515], [8.325, 5.278, 21.835], [7.014, 6.968, 20.014], [5.792, 1.79, 21.646], [7.208, 0.032, 22.127], [3.07, 8.782, 21.834], [5.917, 8.881, 19.511], [5.834, 0.033, 23.594], [2.997, 3.564, 18.447], [4.108, 1.693, 15.761], [8.644, 7.024, 23.654], [6.931, 0.142, 20.087], [8.32, 1.783, 21.84], [3.394, 7.035, 23.652], [4.606, -0.099, 19.183], [4.541, 1.783, 23.232], [9.005, 7.508, 16.59], [1.955, 0.031, 22.128], [8.33, 3.031, 16.247], [3.394, 0.03, 23.653], [3.32, -0.085, 16.301], [0.543, 8.783, 21.641], [5.835, 7.032, 23.598], [8.085, 3.591, 18.218], [9.077, 9.476, 16.903], [3.394, 3.535, 23.662], [4.543, 5.282, 23.231], [0.513, 5.435, 19.515], [5.794, 8.777, 21.639], [1.964, 8.748, 17.898], [4.653, 7.302, 19.114], [4.214, 5.083, 17.898], [0.55, 5.277, 21.648], [10.08, -0.327, 18.528], [0.584, 0.026, 23.601], [8.317, 8.779, 21.845], [6.555, 0.448, 13.087], [0.055, 9.199, 13.569], [3.061, 6.803, 17.93], [6.039, 1.925, 15.358], [9.43, 5.099, 18.301], [5.089, 5.452, 15.328], [2.93, 0.141, 18.257], [1.772, 1.861, 17.994], [3.36, 2.813, 13.116], [6.935, 1.781, 17.864], [3.19, 3.221, 15.022], [10.855, 5.06, 15.54], [8.733, 8.119, 10.355], [2.924, 7.201, 15.916]]}, "run_times": ["melt and quench of 2 cells with the learned potential PET-MAD, 64 runs (158 atoms): 4,064 to 5,571 s each on 4 vCPUs (AMD EPYC).", "r²SCAN relaxation, 126 runs (158 atoms): 115 to 1,168 s each on 16 vCPUs (AMD EPYC, Intel Xeon).", "HSE06 single point, 4 runs (158 atoms): 514 to 966 s each on 16 vCPUs (AMD EPYC, Intel Xeon)."]}